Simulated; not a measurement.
{"material": "amorphous Ta₂O₅", "defect": "Cd in place of Ta", "method": "These results are calculated by density functional theory, in the hybrid HSE06 unless a key names another functional. The film is modelled by 6 periodic cells, with no surface, which were chosen from 8 for a low energy and a wide gap. First the learned potential PET-MAD-S 1.6 quenched them from the melt at about 70 K/ps, with springs to keep hot anions from pairing. r²SCAN then aged each by keeping whichever of over 100 local disturbances lowered it, and r²SCAN+rVV10 relaxed it to zero stress. Plain r²SCAN then relaxed its atoms once more. Each site is a random Ta atom of a cell. The film only relaxes about the defect, and isn't melted or annealed with it, so an impurity that was there during growth may be bonded otherwise. Our plane-wave PAW DFT code relaxed each charge at fixed volume and spin, first in r²SCAN (500 eV) from distorted starts and from the neighbouring charges' structures, and then in HSE06 (450 eV) from the best of those, at Γ. Spin–orbit coupling and zero-point motion are left out. Charged cells have Kumagai and Oba's correction, and vertical levels that of Gake et al., both in our own code, with the film's dielectric constants from perturbation theory in r²SCAN, at Γ in one to three of its cells.", "known_error": "In our tests, mostly on vacancies, H and main-group guests in oxides and nitrides, a site's thermodynamic level in HSE06 moved by 0.05 eV in VASP at the same structures (root mean square), by 0.2 in a cell four times as large, and by 0.2 with 60% more starts, which moved a mean of six sites by 0.1. Most hardly moved, and a few by 1 eV or more. Those starts moved HSE06's vertical levels by 0.4 eV, and formation energies in both HSE06 and r²SCAN by 0.2, apart from two sites in Si₃N₄. Where we compared them, HSE06's gaps of such cells lay from about 1.5 eV under measured ones (SiO₂ and AlN) to about 1 over (Nb₂O₅), so whether a level near an edge is in a real film's gap isn't settled.", "check_against_measurements": "In HSE06, eleven vertical levels in amorphous oxides were 0.9 eV from measured absorption, photoemission and detrapping energies (root mean square), which misses our bar of 0.6, though an absorption also has the attraction that these leave out. The error in a change was 1.2 eV, against 2.1 for predicting none. HSE06's thermodynamic levels in two silicate glasses failed against redox potentials in melts: under 80% of pairs were in order, and changes were worse than predicting none. A melt compensates each charge and these cells don't, and the errors follow the defect's charge, by about 1 eV for each unit.", "definitions": "A level is the Fermi level at which two relaxed charges are equal in energy, whatever barrier lies between them. A vertical level keeps the atoms of its first charge, and has no attraction between electron and hole. Each method's edges are its own highest filled and lowest empty levels of the same cell with nothing added. They can be tail states, and they and the film's own traps can lie on the miscoordinated atoms that a fast quench leaves. U is the level at which a charge gains an electron less that at which it loses one. It is given only at sites where every carrier is on or beside the defect, and the spin on the Cd changes in both steps with no bond between anions made or broken, so its mean needn't be the difference of the mean levels. A carrier counts as spread if under about half of it lies in a sphere of 15 atoms' volume. So small a cell can't hold a shallow, hydrogen-like state. A state with no unpaired electron is spin-restricted. Each method has its own state of each charge, which is the lowest that it found, except that one with a spread carrier has to be 0.7 eV lower to count, and one with a carrier trapped elsewhere 0.5 eV. Charges that weren't tried can be lower, as the film itself can trap further carriers. A bond is any contact within 0.45 Å of the covalent radii's sum that no third atom bridges at over 80°. Formation energies have the Fermi level at the method's own valence edge, and exchange atoms with hcp Cd and bcc Ta. They leave out what the glass itself gained, where undoing the defect shows a gain. If the Cd held all the change, its formal valence would be the charge plus 5. An atom's spin or share is that in its Voronoi cell.", "charges_tried": ["−1", "−2", "−3"], "site": "5 of 6", "place_angstrom": [3.0, 8.69, 5.35], "bonds_of_the_Ta_that_was_there_in_r2scan": "O at 1.91, O at 1.92, O at 1.95, O at 2.02, O at 2.05, O at 2.09 Å", "the_host_cells_atoms_by_number_of_bonds_in_r2scan": {"O": {"2": 46, "3": 28, "4": 1}, "Ta": {"5": 4, "6": 22, "7": 4}}, "structure_before_relaxing_made_from_the_r2scan_host": {"lattice_angstrom": [[11.188, -0.169, 0.145], [-0.169, 11.082, -0.002], [0.145, -0.003, 11.201]], "positions_angstrom": {"O1": [6.1, 0.51, 3.44], "O2": [3.11, 2.19, 7.35], "O3": [4.38, 4.87, 0.02], "O4": [6.13, 5.09, 5.58], "O5": [0.82, 10.47, 2.0], "O6": [4.6, 9.61, 4.82], "O7": [9.09, 10.78, 1.97], "O8": [0.57, 0.98, 8.39], "O9": [0.73, 4.13, 7.54], "O10": [9.71, 7.68, 3.4], "O11": [3.5, 2.63, 1.59], "O12": [9.59, 8.35, 9.29], "O13": [4.01, 9.97, 1.25], "O14": [8.76, 10.92, 9.41], "O15": [4.6, 9.09, 10.07], "O16": [3.33, 5.51, 2.93], "O17": [3.1, 0.1, 9.02], "O18": [5.71, 1.5, 1.23], "O19": [4.59, 2.23, 10.13], "O20": [6.05, 4.83, 8.09], "O21": [6.39, 0.8, 9.21], "O22": [9.71, 0.14, 6.88], "O23": [9.81, 6.3, 5.38], "O24": [10.11, 3.0, 6.06], "O25": [3.86, 6.84, 5.2], "O26": [0.37, 4.98, 4.87], "O27": [10.15, 3.55, 3.37], "O28": [6.95, 10.17, 12.5], "O29": [2.79, 3.98, 9.33], "O30": [-0.03, 6.55, 7.56], "O31": [8.14, 2.35, 8.05], "O32": [9.14, 8.61, 0.85], "O33": [0.93, 9.66, 8.52], "O34": [7.57, 3.11, 5.21], "O35": [7.09, 9.66, 7.77], "O36": [0.01, 6.6, 10.35], "O37": [0.49, 1.55, 3.14], "O38": [0.89, 6.17, 2.88], "O39": [8.79, 1.08, 3.94], "O40": [1.52, 7.44, 5.15], "O41": [5.89, 5.18, 2.36], "O42": [2.36, 9.25, 3.44], "O43": [8.45, 7.59, 7.0], "O44": [1.82, 1.86, 10.88], "O45": [2.09, 7.64, 9.39], "O46": [1.74, 10.23, 5.74], "O47": [2.69, 7.3, 1.06], "O48": [7.92, 6.28, 9.79], "O49": [4.79, 10.83, 7.16], "O50": [7.19, 0.45, 6.14], "O51": [6.9, 3.79, 10.48], "O52": [0.43, 8.21, 1.3], "O53": [1.65, 4.66, 0.56], "O54": [2.71, 4.32, 5.5], "O55": [5.72, 6.98, 11.16], "O56": [10.16, 5.57, 1.59], "O57": [7.99, 1.14, 0.3], "O58": [3.09, 0.8, 3.71], "O59": [7.5, 2.82, 2.52], "O60": [0.53, 1.07, 5.44], "O61": [8.24, 5.35, 3.58], "O62": [7.25, 9.03, 10.39], "O63": [5.06, 3.07, 3.88], "O64": [3.33, 8.65, 7.23], "O65": [7.87, 9.23, 5.02], "O66": [10.68, -0.37, -0.19], "O67": [5.18, 7.85, 2.11], "O68": [5.91, 7.12, 8.54], "O69": [3.61, 5.64, 7.52], "O70": [5.64, 2.48, 7.24], "O71": [10.62, 9.77, 4.23], "O72": [2.04, 9.85, 10.88], "O73": [10.64, 8.9, 6.71], "O74": [8.71, 4.79, 7.34], "O75": [5.92, 7.94, 6.22], "Ta76": [8.67, 10.23, 11.2], "Ta77": [4.54, 1.67, 2.87], "Ta78": [6.48, 2.0, 10.72], "Ta79": [6.83, 4.14, 3.71], "Ta80": [2.9, 3.38, -0.1], "Ta81": [2.57, 3.99, 7.44], "Ta82": [1.21, 0.3, 10.06], "Ta83": [7.77, 7.99, 8.67], "Ta84": [10.18, 5.46, 3.55], "Ta85": [0.65, 6.26, 0.85], "Ta86": [8.11, 0.46, 7.83], "Ta87": [3.06, 9.19, 9.05], "Ta88": [5.53, 8.94, 0.55], "Ta89": [11.35, 10.69, 7.07], "Ta90": [5.21, 6.3, 6.72], "Ta91": [6.24, 5.57, 9.9], "Ta92": [4.51, 6.12, 1.58], "Ta93": [7.18, 3.6, 6.96], "Ta94": [10.26, 9.18, 2.29], "Ta95": [4.57, 1.22, 8.19], "Ta96": [10.3, 2.02, 4.45], "Ta97": [7.61, 0.88, 2.38], "Ta98": [10.47, 4.8, 6.7], "Ta99": [0.14, 7.77, 8.89], "Ta100": [9.44, 8.26, 5.37], "Ta101": [1.36, 0.01, 3.9], "Ta102": [2.2, 5.79, 4.43], "Ta103": [6.16, 9.85, 5.91], "Ta104": [2.3, 9.15, 1.49], "Cd105": [3.0, 8.69, 5.35]}}, "gap_in_hse06_ev": 4.89, "gap_in_r2scan_ev": 3.77, "levels": [{"charges": "−1/−2", "above_valence_edge_in_hse06_ev": 2.14, "below_conduction_edge_in_hse06_ev": 2.75, "above_valence_edge_in_r2scan_ev": 1.13, "notes_on_hse06": ["Here the spin changes on the atoms beside the Cd, and hardly on the Cd itself."]}, {"charges": "−2/−3", "above_valence_edge_in_hse06_ev": 1.73, "below_conduction_edge_in_hse06_ev": 3.16, "above_valence_edge_in_r2scan_ev": 1.04, "notes_on_hse06": ["Here the spin changes on the atoms beside the Cd, and hardly on the Cd itself."]}, {"charges": "−1/−3", "above_valence_edge_in_hse06_ev": 1.94, "below_conduction_edge_in_hse06_ev": 2.95, "above_valence_edge_in_r2scan_ev": 1.08}], "vertical_levels": [{"from_charge": "−2", "to_charge": "−1", "above_valence_edge_in_hse06_ev": 0.26, "below_conduction_edge_in_hse06_ev": 4.63}, {"from_charge": "−2", "to_charge": "−3", "above_valence_edge_in_hse06_ev": 3.59, "below_conduction_edge_in_hse06_ev": 1.29}, {"from_charge": "−3", "to_charge": "−2", "above_valence_edge_in_hse06_ev": 0.56, "below_conduction_edge_in_hse06_ev": 4.33}], "states_in_hse06": [{"charge": "−1", "unpaired_electrons": 0, "carriers": "on or beside the defect", "lowest_of_the_charges_tried_at_fermi_levels": "below 1.94 eV", "formation_energy_in_r2scan_ev": 10.99, "correction_included_in_hse06_ev": 0.08, "bonds_of_the_added_Cd": "O at 2.10, O at 2.16, O at 2.16, O at 2.24, O at 2.33 Å", "new_bonds_between_anions": ["O25–O40 at 1.48 Å"], "other_minima": [{"uncorrected_energy_over_this_in_hse06_ev": 0.14, "unpaired_electrons": 0}, {"uncorrected_energy_over_this_in_hse06_ev": 0.84, "unpaired_electrons": 2}], "unpaired_electrons_tried_in_either_method": [0, 2], "starts": {"HSE06": 4, "r²SCAN": 24}, "largest_force_ev_per_angstrom": 0.017, "relaxed_positions_of_atoms_that_moved_over_0.15_angstrom": {"O4": [6.04, 4.89, 5.61], "O5": [0.68, 10.58, 2.06], "O6": [5.09, 9.65, 4.64], "O8": [0.67, 1.16, 8.31], "O12": [9.72, 8.17, 9.43], "O14": [8.66, 10.77, 9.48], "O16": [3.34, 5.22, 2.74], "O22": [9.63, -0.15, 6.97], "O24": [10.07, 3.12, 5.96], "O25": [3.81, 6.56, 5.01], "O26": [0.38, 5.14, 4.9], "O27": [10.25, 3.68, 3.28], "O31": [8.12, 2.19, 7.93], "O32": [9.33, 8.7, 0.85], "O33": [0.46, 9.93, 8.71], "O35": [7.0, 9.45, 7.99], "O36": [0.69, 6.97, 10.28], "O40": [2.46, 6.97, 5.44], "O42": [2.22, 9.46, 3.4], "O43": [8.63, 7.67, 7.15], "O45": [2.25, 8.24, 8.46], "O46": [1.7, 10.56, 5.85], "O48": [7.94, 6.18, 9.91], "O49": [4.63, 10.67, 7.32], "O50": [7.07, 0.13, 6.23], "O52": [0.48, 8.24, 1.5], "O54": [2.62, 3.98, 5.38], "O56": [10.26, 5.75, 1.55], "O60": [0.28, 1.15, 5.41], "O62": [7.35, 8.87, 10.56], "O64": [4.5, 8.28, 7.04], "O65": [8.01, 9.19, 5.11], "O66": [10.58, -0.05, -0.14], "O68": [6.06, 7.01, 8.53], "O69": [3.58, 5.55, 7.35], "O72": [1.88, 9.98, 11.03], "O73": [10.95, 8.76, 6.78], "O75": [6.38, 7.41, 5.78], "Ta83": [7.92, 7.91, 8.84], "Ta85": [0.8, 6.36, 0.85], "Ta86": [8.01, 0.28, 7.84], "Ta87": [3.76, 9.32, 8.56], "Ta99": [0.29, 7.94, 8.69], "Ta100": [9.56, 8.28, 5.49], "Ta102": [2.28, 5.42, 4.28], "Ta103": [6.21, 9.39, 5.99], "Cd105": [3.18, 9.09, 5.3]}}, {"charge": "−2", "unpaired_electrons": 1, "carriers": "on or beside the defect", "formation_energy_in_r2scan_ev": 12.12, "correction_included_in_hse06_ev": 0.31, "bonds_of_the_added_Cd": "O at 2.16, O at 2.17, O at 2.17, O at 2.29, O at 2.33, O at 2.41 Å", "atoms_with_most_spin": [{"atom": "O40", "spin": 0.53, "from_the_added_atom_angstrom": 2.2, "bonds": "Ta at 1.88, Cd at 2.17 Å"}, {"atom": "O25", "spin": 0.49, "from_the_added_atom_angstrom": 2.4, "bonds": "Ta at 2.02, Ta at 2.13, Cd at 2.41 Å"}], "other_minima": [{"uncorrected_energy_over_this_in_hse06_ev": 0.43, "unpaired_electrons": 1}, {"uncorrected_energy_over_this_in_hse06_ev": 2.57, "unpaired_electrons": 1, "carriers": "some trapped elsewhere in the film"}], "unpaired_electrons_tried_in_either_method": [1], "starts": {"HSE06": 4, "r²SCAN": 15}, "largest_force_ev_per_angstrom": 0.027, "relaxed_positions_of_atoms_that_moved_over_0.15_angstrom": {"O4": [6.07, 4.89, 5.6], "O5": [0.67, 10.57, 2.09], "O6": [4.99, 9.67, 4.7], "O7": [9.0, 10.73, 2.09], "O8": [0.68, 1.15, 8.31], "O12": [9.68, 8.16, 9.42], "O14": [8.65, 10.8, 9.49], "O16": [3.35, 5.34, 2.8], "O22": [9.65, -0.1, 6.98], "O25": [3.93, 6.5, 5.06], "O27": [10.17, 3.63, 3.23], "O30": [-0.13, 6.45, 7.67], "O31": [8.12, 2.2, 7.96], "O32": [9.35, 8.7, 0.83], "O33": [0.44, 9.92, 8.73], "O35": [7.04, 9.45, 7.99], "O36": [0.67, 6.97, 10.31], "O40": [1.83, 7.02, 5.48], "O42": [2.26, 9.48, 3.39], "O43": [8.62, 7.6, 7.12], "O45": [2.22, 8.23, 8.46], "O46": [1.71, 10.46, 5.86], "O48": [7.91, 6.16, 9.91], "O49": [4.65, 10.67, 7.36], "O50": [7.06, 0.15, 6.25], "O52": [0.48, 8.24, 1.52], "O54": [2.67, 4.06, 5.47], "O56": [10.27, 5.73, 1.55], "O60": [0.33, 1.13, 5.43], "O62": [7.34, 8.85, 10.55], "O64": [4.49, 8.31, 7.07], "O65": [7.99, 9.2, 5.16], "O66": [10.56, -0.03, -0.12], "O68": [6.05, 7.0, 8.51], "O72": [1.87, 9.98, 11.03], "O73": [10.88, 8.76, 6.82], "O75": [6.36, 7.46, 5.81], "Ta83": [7.89, 7.88, 8.8], "Ta85": [0.81, 6.36, 0.88], "Ta86": [8.03, 0.29, 7.84], "Ta87": [3.71, 9.32, 8.55], "Ta99": [0.26, 7.92, 8.7], "Ta102": [2.28, 5.54, 4.4], "Ta103": [6.14, 9.43, 6.02], "Cd105": [3.11, 8.76, 5.25]}}, {"charge": "−3", "unpaired_electrons": 0, "lowest_of_the_charges_tried_at_fermi_levels": "above 1.94 eV", "formation_energy_in_r2scan_ev": 13.16, "correction_included_in_hse06_ev": 0.59, "bonds_of_the_added_Cd": "O at 2.14, O at 2.18, O at 2.19, O at 2.32, O at 2.32, O at 2.48 Å", "unpaired_electrons_tried_in_either_method": [0], "starts": {"HSE06": 2, "r²SCAN": 11}, "largest_force_ev_per_angstrom": 0.024, "relaxed_positions_of_atoms_that_moved_over_0.15_angstrom": {"O4": [6.17, 4.88, 5.6], "O5": [0.67, 10.57, 2.07], "O6": [4.97, 9.64, 4.7], "O7": [8.99, 10.72, 2.08], "O8": [0.7, 1.17, 8.31], "O12": [9.67, 8.15, 9.41], "O14": [8.65, 10.8, 9.49], "O20": [6.01, 4.67, 8.08], "O22": [9.66, -0.04, 6.99], "O25": [4.03, 6.41, 5.12], "O27": [10.13, 3.62, 3.2], "O31": [8.12, 2.2, 7.98], "O32": [9.35, 8.7, 0.81], "O33": [0.42, 9.93, 8.73], "O35": [7.04, 9.46, 7.98], "O36": [0.66, 6.96, 10.28], "O40": [1.61, 7.16, 5.28], "O42": [2.29, 9.5, 3.36], "O43": [8.63, 7.58, 7.12], "O45": [2.2, 8.25, 8.44], "O46": [1.71, 10.47, 5.86], "O48": [7.9, 6.14, 9.91], "O49": [4.65, 10.69, 7.35], "O50": [7.08, 0.15, 6.24], "O52": [0.47, 8.24, 1.51], "O54": [2.63, 4.18, 5.54], "O56": [10.24, 5.73, 1.51], "O58": [3.09, 0.93, 3.8], "O60": [0.34, 1.14, 5.42], "O62": [7.34, 8.84, 10.54], "O64": [4.48, 8.34, 7.06], "O65": [8.02, 9.2, 5.16], "O66": [10.56, -0.03, -0.13], "O68": [6.06, 6.99, 8.5], "O70": [5.67, 2.31, 7.17], "O72": [1.87, 9.98, 11.0], "O73": [10.85, 8.8, 6.82], "O75": [6.39, 7.5, 5.84], "Ta83": [7.86, 7.86, 8.77], "Ta85": [0.79, 6.36, 0.86], "Ta86": [8.03, 0.3, 7.84], "Ta87": [3.7, 9.34, 8.53], "Ta99": [0.23, 7.93, 8.68], "Ta100": [9.55, 8.26, 5.47], "Ta103": [6.13, 9.44, 6.02]}}]}